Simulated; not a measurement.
{"formula": "La2CoPt3As4", "space_group": "P-4m2", "property": "magnetic moments under pressure", "method": {"name": "r²SCAN, from cells of slightly less and more volume with the shape and atoms relaxed, at 0 K", "program": "dft", "known_error": "In our tests of r²SCAN on three strongly magnetic metals, the net moment's fall with pressure was within 12% of the measured one in two of them, but three times too small in YFe₂, and in 29 crystals whose d ln m/d ln V was 1 or more, another meta-GGA found no magnetic order in half, and typically differed by a factor of two in the rest."}, "notes": ["The values leave out spin–orbit coupling.", "The remaining notes are on the crystal's structure and ground state.", "r²SCAN puts the magnetic metals Cr, Fe and Co too low in energy beside many of their compounds, so one that has been made can seem unstable, most of all where that element is among its competing phases.", "r²SCAN can give a metal moments that are too large, or that the real one lacks, and can choose the wrong order."], "caution": "The crystal's structure or ground state is in some doubt; see the notes after the results.", "structure": {"cell": {"a": 4.417, "c": 9.904}, "sites": [["La", "2g", 0, 0.5, 0.2462], ["Co", "1a", 0, 0, 0], ["Pt", "1b", 0.5, 0.5, 0], ["Pt", "2g", 0, 0.5, 0.6193], ["As", "1c", 0.5, 0.5, 0.5], ["As", "1d", 0, 0, 0.5], ["As", "2g", 0, 0.5, 0.8721]], "relaxed_in": "r²SCAN", "starting_structure": "a calculated one from the Alexandria database"}, "values": {"log_moment_slope_with_log_volume": 0.7, "hydrostatic_bulk_modulus_GPa": 127}, "ground_state": {"method": "r²SCAN", "program": "dft", "energy_above_hull_meV_per_atom": 95, "magnetic_order": "ferromagnetic", "kind_of_order_is_decided_in_this_method": false}, "notes_on_the_results": {"notes": ["With 2% less and more volume (steps of 0.02 in ln V), and the shape and atoms relaxed, in the same magnetic order, the pressure changes by +2.66 and −2.41 GPa, which is a bulk modulus of 127 GPa. Each 1% of volume changes a by 0.37% and c by 0.25%.", "The integral of the spin density's size, which is 0.23 μB per atom, changes by −1.42% when squeezed and by +1.37% when stretched, so d ln m/d ln V is 0.70. The net moment changes by −0.013 and +0.012 μB per formula unit.", "The remaining notes are on the crystal's structure and ground state.", "The magnetic order is undecided, since the lowest states are too close to rank with confidence."]}, "run_times": {"this_property": ["r²SCAN relaxation in a fixed cell, 5 runs (10 atoms, 486 k-points, spin-polarised): from 34 s (3 steps) to 73 s (4 steps) on 16 vCPUs, summing to 4.1 min."]}}